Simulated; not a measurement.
{"formula": "Zn4BeS5", "space_group": "I-4m2", "property": "Seebeck coefficient against doping and temperature", "of": {"carriers": "holes"}, "method": {"name": "Boltzmann equation at a constant relaxation time, on r²SCAN's bands with spin–orbit coupling", "program": "The DFT code and BoltzTraP2 26.3.1", "known_error": "In our only tests with gaps over 1 eV in r²SCAN, on three oxides and TiCoSb, whose gaps reach 2.2 eV, it fell short of all 14 measured coefficients, typically by a third. Our checks add no k-points between the lines that a note describes, so a value can occasionally be off by several times what they show, above all where many bands cross near an edge, as in a supercell."}, "notes": ["Each mass is that of one parabolic band with as many holes and the same conductivity or Seebeck coefficient.", "The values without an axis are for grains of all orientations side by side.", "While one sign of carrier conducts, the coefficient depends on how the relaxation time changes with energy, and not on its length. The second set of values has scattering in proportion to the density of states, which in doped crystals missed measurements by more, nearly always falling short, and sometimes had the wrong sign.", "Doping only moves the Fermi level in the static crystal's bands, which is crude at 10²¹ per cm³. Phonon drag and polarons are left out, and whether the crystal can be so doped or so heated isn't calculated.", "The remaining notes are on the crystal's structure and ground state.", "The gap in r²SCAN is typically 20 to 30% too narrow, by our tests."], "caution": "Some of these results are doubtful; see the notes after them.", "values": {"net_doping_per_cm3": [1e+18, 1e+19, 1e+20, 1e+21], "seebeck_coefficient_microvolt_per_K": {"300 K": [538, 343, 166, 48], "600 K": [644, 446, 254, 101], "900 K": [708, 510, 315, 147]}, "seebeck_coefficient_with_scattering_by_density_of_states_microvolt_per_K": {"300 K": [442, 252, 99, 26], "600 K": [562, 365, 180, 60], "900 K": [631, 433, 242, 93]}, "seebeck_coefficient_by_axis_microvolt_per_K": {"a": {"300 K": [541, 346, 169, 55], "600 K": [650, 453, 261, 106], "900 K": [714, 516, 321, 149]}, "c": {"300 K": [529, 334, 157, 22], "600 K": [624, 426, 234, 83], "900 K": [688, 490, 296, 139]}}, "conductivity_over_relaxation_time_1e18_per_ohm_m_s": {"300 K": [0.036, 0.36, 3.4, 23], "600 K": [0.03, 0.3, 2.9, 22], "900 K": [0.026, 0.26, 2.5, 22]}, "conductivity_over_relaxation_time_by_axis_1e18_per_ohm_m_s": {"a": {"300 K": [0.039, 0.38, 3.7, 28], "600 K": [0.033, 0.33, 3.2, 27], "900 K": [0.03, 0.3, 2.9, 26]}, "c": {"300 K": [0.031, 0.3, 2.8, 14], "600 K": [0.023, 0.23, 2.1, 13], "900 K": [0.018, 0.18, 1.7, 13]}}, "fermi_level_below_the_valence_band_top_eV": {"300 K": [-0.08, -0.02, 0.05, 0.2], "600 K": [-0.25, -0.13, 0.0, 0.19], "900 K": [-0.43, -0.25, -0.07, 0.17]}, "conductivity_mass_in_electron_masses": {"300 K": [0.78, 0.79, 0.83, 1.2], "600 K": [0.95, 0.95, 0.98, 1.3], "900 K": [1.1, 1.1, 1.1, 1.3]}, "seebeck_mass_in_electron_masses": {"300 K": [1.4, 1.4, 1.5, 1.6], "600 K": [1.6, 1.6, 1.6, 1.8], "900 K": [1.8, 1.8, 1.8, 2.0]}, "highest_power_factor_over_relaxation_time_1e10_W_per_m_K2_s": {"300 K": 9.7, "600 K": 24, "900 K": 47}, "doping_at_that_power_factor_per_cm3": {"300 K": 2e+20, "600 K": 4e+20, "900 K": 1e+21}, "seebeck_coefficient_at_that_power_factor_microvolt_per_K": {"300 K": 134, "600 K": 148, "900 K": 147}, "gap_of_these_bands_eV": 3.08}, "structure": {"cell": {"a": 3.726, "c": 26.625}, "sites": [["Zn", "4e", 0, 0, 0.1981], ["Zn", "4e", 0, 0, 0.4057], ["Be", "2a", 0, 0, 0], ["S", "2c", 0, 0.5, 0.25], ["S", "4f", 0, 0.5, 0.042], ["S", "4f", 0, 0.5, 0.6462]], "relaxed_in": "r²SCAN", "starting_structure": "a calculated one, made by putting other elements into a structure from the Materials Project or the Crystallography Open Database and relaxing it with the learned potential PET-OMat"}, "ground_state": {"method": "r²SCAN", "program": "dft", "energy_above_hull_meV_per_atom": 22, "magnetic_order": "none"}, "notes_on_the_results": {"notes": ["The bands have a gap of 3.08 eV, against a gap of 3.10 eV without spin–orbit coupling.", "The sums count the calculated bands' states within 1.2 eV of the band edges, with BoltzTraP2's limit on the Fermi function's argument (fd._FD_XMAX) set to 60. For the second set, our script finds the mean squared velocity at each energy in bins of 0.005 meV, on up to eight randomly shifted k-meshes.", "BoltzTraP2 interpolated the bands from 390 k-points that symmetry leaves distinct, and misses further points near the edges by about 1 meV. The crystal's lattice planes lie up to 13.3 Å apart, so each k-point near a band edge was put on a line of 16 across the zone, at right angles to those planes. As a check, the sums were repeated with lines of half as many, and with a Fourier series that is smoother from one line to the next, each time with other random shifts. That changes the given tables of Seebeck coefficients and conductivities by 2% or less, with a coefficient's size taken as at least 86 μV/K and at most 500.", "The highest power factor is sought among the dopings of 10¹⁷ to 10²¹ per cm³ that give the coefficient the carriers' own sign, and leave the Fermi level within 0.5 eV of the gap. At 900 K it is still rising at one of those limits."]}, "run_times": {"this_property": ["r²SCAN+SOC single point with band energies, 3 runs (10 atoms, 49 k-points): from 12 s (bands at 30 k-points) to 21 s (bands at 65 k-points) on 16 vCPUs (AMD EPYC), summing to 49 s.", "r²SCAN+SOC single point with band energies, 2 runs (10 atoms, 49 k-points, bands at 146 k-points): 76 s to 3.5 min each on 4 vCPUs.", "BoltzTraP2, band interpolation and Boltzmann transport, 3 runs (10 atoms, 22 bands): from 30 s (212 irreducible k-points) to 43 s (390 irreducible k-points) on 4 vCPUs (Intel Xeon), summing to 1.9 min.", "Together these used 40 vCPU-minutes."]}}